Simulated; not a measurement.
{"material": "amorphous Ga₀.₇Al₀.₃O₁.₅ on Si", "family": "amorphous insulators on silicon, germanium and other cubic channels", "design": {"channel": "Si", "host": "Ga", "guest": "Al", "share": 0.3, "nitrogen": 0}, "what": "one cell of amorphous Ga₀.₇Al₀.₃O₁.₅", "formula": "Al15Ga35O75", "method": "Quenched from the melt with the learned potential PET-MAD, which also gave the vibrations, and relaxed with its cell in r²SCAN (our DFT code). The gap with vibrations is from one snapshot, so its difference from the gap at rest is noisy. A gap is at Γ. It passes over one filled level for every 20 anions, and up to as many empty ones that are spread over fewer than ten atoms. The optical permittivity is from r²SCAN in VASP.", "check_against_measurements": {"summary": "This method failed its check, against internal photoemission from one group on 12 channels and photoemission from seven groups on silicon. Between channels, a change in the insulator's conduction edge over the channel's valence edge was 0.68 eV off (root mean square), where 0.5 was allowed and predicting no change gives 0.70. A change of insulator was 0.69 eV off for electrons, against 0.64, and 0.87 for holes, against 0.92. Without silica, both were about twice as far off as predicting no change. Against internal photoemission, the conduction edges of insulators other than silica lay 0.5 eV too low on silicon, on average, and 0.5 eV too high on germanium. Barriers for holes were 0.7 eV too high on average, and Al₂O₃'s and HfO₂'s on silicon 0.9 to 2.3 eV too high. Nine of the alloy channels weren't compared, SiGe among them. The channel's gap, which the barrier for electrons subtracts, is unchecked, as are the density, the permittivity and the bonds.", "properties": {}}, "caveats": ["By our own rule, a cell is partly crystallised if its cations' strongest Bragg peak is over half a perfect crystal's. Glassy ones have 0.15 to 0.4 of it, and some lie between.", "The hybrid's gaps of these glasses can miss those of real films by about 2 eV either way. Silica's is 9.9 eV against a measured 8.9 (Afanas'ev and Stesmans, 2000)."], "quench_ps": 14.4, "partly_crystallised": false, "density_g_cm3": 4.267, "optical_permittivity_zz": 3.076, "gap_ev": {"r2scan": 3.116, "hse06": 4.26, "dielectric_dependent_pbe0": 5.755, "dielectric_dependent_pbe0_with_vibrations": 5.456}, "cations": {"Al": {"anions_around": 4.467, "median_bond_angstrom": 1.801}, "Ga": {"anions_around": 4.457, "median_bond_angstrom": 1.884}}, "largest_force_left_ev_angstrom": 0.023, "structure_from_learned_potential": {"lattice_angstrom": [[11.633, 0.0, 0.0], [0.0, 11.633, 0.0], [0.0, 0.0, 11.633]], "sites_fractional": [["O", 0.2712, 0.616, 0.3077], ["O", 0.4087, 0.5836, 0.5029], ["Ga", 0.9507, 0.0166, 0.6134], ["O", 0.1242, 0.5541, 0.9753], ["Ga", 0.3808, 0.9341, 0.2708], ["O", 0.0897, 0.6638, 0.1783], ["O", 0.975, 0.8669, 0.5541], ["Al", 0.563, 0.8865, 0.9061], ["Al", 0.4754, 0.6712, 0.6029], ["O", 0.9515, 0.441, 0.8218], ["O", 0.7298, 0.2322, 0.9044], ["O", 0.2477, 0.3549, 0.5817], ["Ga", 0.654, 0.7569, 0.7296], ["Al", 0.9276, 0.3065, 0.7465], ["O", 0.5406, 0.8826, 0.7552], ["Al", 0.4907, 0.0623, 0.0946], ["O", 0.1191, 0.5183, 0.4762], ["Ga", 0.9291, 0.7237, 0.2114], ["O", 0.9914, 0.6074, 0.6711], ["Al", 0.0635, 0.6978, 0.0126], ["O", 0.5231, 0.4869, 0.2336], ["O", 0.2018, 0.7731, 0.0093], ["O", 0.7244, 0.0918, 0.3409], ["Ga", 0.3151, 0.7089, 0.4406], ["O", 0.934, 0.683, 0.9285], ["O", 0.6276, 0.1389, 0.6691], ["Al", 0.7943, 0.2223, 0.347], ["O", 0.1371, 0.4406, 0.2902], ["O", 0.6917, 0.3249, 0.2977], ["O", 0.402, 0.5683, 0.9094], ["O", 0.7056, 0.5641, 0.3247], ["Al", 0.7259, 0.2082, 0.7561], ["Ga", 0.1075, 0.8674, 0.3331], ["O", 0.5573, 0.0106, 0.4741], ["O", 0.0097, 0.3337, 0.6221], ["O", 0.9781, 0.8228, 0.0879], ["Al", 0.6788, 0.9765, 0.2573], ["Ga", 0.9495, 0.2242, 0.1322], ["O", 0.5692, 0.189, 0.1112], ["O", 0.4513, 0.2405, 0.5364], ["Ga", 0.8944, 0.5903, 0.8063], ["O", 0.8656, 0.1493, 0.7194], ["Ga", 0.5713, 0.852, 0.4442], ["Ga", 0.0634, 0.3988, 0.9239], ["O", 0.7554, 0.9772, 0.1288], ["O", 0.384, 0.042, 0.6197], ["Ga", 0.3946, 0.9009, 0.688], ["O", 0.3608, 0.7732, 0.6033], ["Ga", 0.0726, 0.148, 0.3491], ["O", 0.0012, 0.242, 0.8679], ["Ga", 0.365, 0.4992, 0.2432], ["O", 0.792, 0.2113, 0.1179], ["Ga", 0.2911, 0.3198, 0.7439], ["Ga", 0.603, 0.4453, 0.3609], ["O", 0.5749, 0.3814, 0.8467], ["O", 0.6927, 0.4241, 0.0833], ["O", 0.4314, 0.8137, 0.3752], ["O", 0.1762, 0.0236, 0.9621], ["O", 0.5757, 0.0208, 0.9716], ["O", 0.1598, 0.2515, 0.4229], ["O", 0.3357, 0.0601, 0.3502], ["Ga", 0.2906, 0.9011, 0.9695], ["Ga", 0.7623, 0.6851, 0.9786], ["O", 0.1545, 0.2041, 0.1921], ["O", 0.8044, 0.9831, 0.5386], ["O", 0.8356, 0.0171, 0.9317], ["Ga", 0.9188, 0.7357, 0.6147], ["Ga", 0.4937, 0.4982, 0.7968], ["O", 0.7998, 0.6654, 0.1344], ["O", 0.7757, 0.3478, 0.7115], ["O", 0.9969, 0.0814, 0.0816], ["Ga", 0.2442, 0.7153, 0.1635], ["Ga", 0.9464, 0.0955, 0.8552], ["O", 0.589, 0.4274, 0.5149], ["Al", 0.4103, 0.4016, 0.5347], ["Ga", 0.0033, 0.4836, 0.5727], ["Ga", 0.4179, 0.0977, 0.4707], ["O", 0.3544, 0.4038, 0.3834], ["O", 0.0247, 0.3547, 0.0748], ["O", 0.532, 0.9713, 0.2132], ["O", 0.4062, 0.432, 0.6874], ["Ga", 0.7163, 0.1044, 0.0111], ["O", 0.7055, 0.8625, 0.3553], ["O", 0.0365, 0.1041, 0.5139], ["Al", 0.6669, 0.2928, 0.152], ["Ga", 0.1859, 0.0505, 0.8005], ["O", 0.5974, 0.7573, 0.5655], ["Ga", 0.4707, 0.1672, 0.6829], ["Ga", 0.7028, 0.4046, 0.9245], ["O", 0.3445, 0.011, 0.0981], ["O", 0.1529, 0.745, 0.4208], ["O", 0.9508, 0.6056, 0.3249], ["Ga", 0.2749, 0.4999, 0.9737], ["O", 0.7678, 0.2361, 0.497], ["O", 0.2936, 0.9315, 0.8072], ["O", 0.8254, 0.7182, 0.4855], ["O", 0.0341, 0.0026, 0.7589], ["O", 0.9373, 0.2229, 0.2959], ["O", 0.9423, 0.8486, 0.318], ["O", 0.7572, 0.5501, 0.8865], ["O", 0.1053, 0.0132, 0.275], ["Ga", 0.1267, 0.2272, 0.5776], ["Al", 0.2054, 0.3954, 0.4264], ["Al", 0.1078, 0.5911, 0.3329], ["O", 0.3687, 0.6324, 0.1194], ["Ga", 0.1594, 0.357, 0.1639], ["O", 0.4404, 0.8191, 0.9694], ["O", 0.8482, 0.4784, 0.5085], ["O", 0.3957, 0.2164, 0.8043], ["O", 0.5456, 0.6331, 0.7318], ["O", 0.2964, 0.4188, 0.1133], ["O", 0.1881, 0.1832, 0.7165], ["O", 0.6015, 0.6483, 0.0474], ["Al", 0.8276, 0.5909, 0.4076], ["Al", 0.8449, 0.8641, 0.439], ["O", 0.2461, 0.854, 0.2342], ["O", 0.8062, 0.7148, 0.723], ["Al", 0.4596, 0.6718, 0.0083], ["Ga", 0.6905, 0.0905, 0.5149], ["Ga", 0.1629, 0.0646, 0.1189], ["Ga", 0.6653, 0.5658, 0.1656], ["Ga", 0.9003, 0.9547, 0.0688], ["Ga", 0.7346, 0.3773, 0.5626], ["O", 0.6835, 0.7964, 0.8944], ["O", 0.2178, 0.3843, 0.8732]]}, "structure_after_r2scan": {"lattice_angstrom": [[10.961, -0.154, 0.09], [-0.154, 11.779, -0.046], [0.09, -0.046, 12.195]], "sites_fractional": [["O", 0.2784, 0.6382, 0.2931], ["O", 0.4127, 0.5972, 0.486], ["Ga", 0.9611, 0.0163, 0.6118], ["O", 0.1127, 0.555, 0.9786], ["Ga", 0.3741, 0.9398, 0.2951], ["O", 0.0865, 0.6627, 0.1742], ["O", 0.9822, 0.8684, 0.5434], ["Al", 0.5783, 0.8858, 0.9045], ["Al", 0.4738, 0.6679, 0.5965], ["O", 0.962, 0.4524, 0.8163], ["O", 0.7149, 0.2359, 0.9008], ["O", 0.2566, 0.3759, 0.5603], ["Ga", 0.6558, 0.7515, 0.7309], ["Al", 0.9346, 0.3181, 0.7456], ["O", 0.5456, 0.8788, 0.7619], ["Al", 0.4844, 0.0572, 0.0852], ["O", 0.1263, 0.5121, 0.4466], ["Ga", 0.9229, 0.7155, 0.2118], ["O", 0.0057, 0.6103, 0.6573], ["Al", 0.0512, 0.6969, 0.0136], ["O", 0.5098, 0.493, 0.2286], ["O", 0.1899, 0.7847, 0.0123], ["O", 0.7085, 0.0937, 0.3455], ["Ga", 0.313, 0.7068, 0.4337], ["O", 0.928, 0.6834, 0.9206], ["O", 0.6327, 0.1255, 0.6791], ["Al", 0.7757, 0.2281, 0.3497], ["O", 0.2063, 0.4407, 0.2698], ["O", 0.6673, 0.3207, 0.2964], ["O", 0.3948, 0.5936, 0.8919], ["O", 0.6915, 0.5527, 0.3311], ["Al", 0.733, 0.2036, 0.7604], ["Ga", 0.099, 0.8735, 0.349], ["O", 0.5472, 0.0073, 0.496], ["O", 0.0127, 0.3493, 0.6213], ["O", 0.9612, 0.8152, 0.0863], ["Al", 0.6735, 0.9796, 0.2589], ["Ga", 0.9518, 0.2189, 0.1475], ["O", 0.5565, 0.1872, 0.1044], ["O", 0.4429, 0.2154, 0.5651], ["Ga", 0.8963, 0.5926, 0.7982], ["O", 0.8785, 0.1531, 0.7271], ["Ga", 0.571, 0.8555, 0.458], ["Ga", 0.0536, 0.3979, 0.9328], ["O", 0.7561, 0.9813, 0.1363], ["O", 0.359, 0.0225, 0.6411], ["Ga", 0.389, 0.8801, 0.701], ["O", 0.3512, 0.7608, 0.6168], ["Ga", 0.0552, 0.1503, 0.3796], ["O", 0.9915, 0.2594, 0.8705], ["Ga", 0.3528, 0.5242, 0.2052], ["O", 0.7902, 0.214, 0.1151], ["Ga", 0.3055, 0.3038, 0.781], ["Ga", 0.5613, 0.4398, 0.3661], ["O", 0.5314, 0.3945, 0.8912], ["O", 0.6903, 0.4175, 0.0868], ["O", 0.426, 0.8234, 0.387], ["O", 0.1419, 0.0811, 0.9185], ["O", 0.5861, 0.0162, 0.9728], ["O", 0.1588, 0.2648, 0.4131], ["O", 0.3116, 0.0493, 0.381], ["Ga", 0.298, 0.8887, 0.9586], ["Ga", 0.7602, 0.6684, 0.9796], ["O", 0.2309, 0.1969, 0.1652], ["O", 0.8081, 0.9843, 0.5338], ["O", 0.8591, 0.0326, 0.944], ["Ga", 0.928, 0.7327, 0.6018], ["Ga", 0.4928, 0.5011, 0.798], ["O", 0.8049, 0.6409, 0.13], ["O", 0.7702, 0.3436, 0.7098], ["O", 0.017, 0.0788, 0.1111], ["Ga", 0.2375, 0.7394, 0.1615], ["Ga", 0.9796, 0.1006, 0.8527], ["O", 0.5854, 0.4196, 0.5235], ["Al", 0.4215, 0.3681, 0.5526], ["Ga", 0.0179, 0.4904, 0.56], ["Ga", 0.3975, 0.0806, 0.4971], ["O", 0.403, 0.382, 0.4028], ["O", 0.0423, 0.3392, 0.0833], ["O", 0.5136, 0.9776, 0.2103], ["O", 0.4165, 0.3989, 0.7024], ["Ga", 0.7244, 0.1139, 0.0065], ["O", 0.6983, 0.8693, 0.3578], ["O", 0.0389, 0.1272, 0.5319], ["Al", 0.6553, 0.2904, 0.1549], ["Ga", 0.2163, 0.0637, 0.7767], ["O", 0.5989, 0.7657, 0.5736], ["Ga", 0.4693, 0.1399, 0.6984], ["Ga", 0.6853, 0.3995, 0.9344], ["O", 0.3309, 0.0135, 0.0509], ["O", 0.1468, 0.7418, 0.4162], ["O", 0.9474, 0.5956, 0.3205], ["Ga", 0.2724, 0.5124, 0.9631], ["O", 0.7612, 0.2375, 0.4951], ["O", 0.2862, 0.9225, 0.815], ["O", 0.8239, 0.715, 0.4821], ["O", 0.0512, 0.0068, 0.7404], ["O", 0.9303, 0.2294, 0.3012], ["O", 0.9342, 0.8302, 0.3156], ["O", 0.7483, 0.5395, 0.8816], ["O", 0.0551, 0.0134, 0.3264], ["Ga", 0.1394, 0.2554, 0.573], ["Al", 0.2374, 0.3979, 0.4125], ["Al", 0.1118, 0.5972, 0.3242], ["O", 0.3552, 0.6489, 0.1016], ["Ga", 0.1957, 0.3422, 0.1511], ["O", 0.4498, 0.8202, 0.9696], ["O", 0.8509, 0.4802, 0.5074], ["O", 0.3816, 0.1684, 0.8208], ["O", 0.5499, 0.6196, 0.7142], ["O", 0.3156, 0.4294, 0.0824], ["O", 0.1956, 0.2058, 0.7072], ["O", 0.601, 0.6378, 0.0504], ["Al", 0.8204, 0.5854, 0.408], ["Al", 0.8452, 0.8616, 0.4368], ["O", 0.2353, 0.874, 0.2358], ["O", 0.8149, 0.7114, 0.7153], ["Al", 0.4635, 0.6752, 0.9993], ["Ga", 0.6913, 0.0909, 0.5182], ["Ga", 0.1826, 0.0978, 0.0629], ["Ga", 0.6612, 0.5541, 0.1715], ["Ga", 0.9079, 0.9583, 0.0761], ["Ga", 0.7369, 0.3762, 0.5655], ["O", 0.6854, 0.7799, 0.8916], ["O", 0.2196, 0.3871, 0.8793]]}, "run_times": ["r²SCAN and HSE06 on the channel's crystal in our DFT code (8 atoms): 26 s on 16 vCPUs (Intel Xeon).", "melt, quench and vibrations of the glass with PET-MAD, 6 runs (125 atoms): 1,262 to 3,240 s each on 4 vCPUs (AMD EPYC, Intel Xeon).", "r²SCAN relaxation of the glass in our DFT code, 6 runs (125 atoms): 113 to 561 s each on 16 vCPUs (AMD EPYC, Intel Xeon).", "levels of the glass in our DFT code, once with HSE06 and twice with dielectric-dependent PBE0, 6 runs (125 atoms): 274 to 1,217 s each on 16 vCPUs (AMD EPYC, Intel Xeon).", "melt and quench of the insulator on the channel with PET-MAD, 10 runs (239 atoms): 563 to 1,585 s each on 16 vCPUs (AMD EPYC, Intel Xeon).", "r²SCAN relaxation of the stack in our DFT code, 10 runs (239 atoms): 117 to 269 s each on 16 vCPUs (AMD EPYC, Intel Xeon)."]}